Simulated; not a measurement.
{"formula": "CdZn4S5", "space_group": "P3m1", "property": "point defect", "of": {"defect": "Li on Zn's site", "site": ["Zn", "1b", "1/3", "2/3", 0.1027]}, "method": {"name": "r²SCAN supercell at one k-point, searched from several starting structures in PBEsol, corrected for its size, and set against HSE06's band edges", "program": "VASP 6.6.1, with our DFT code for the band edges and the permittivity, and pydefect 0.10.1 for the correction", "known_error": "Twenty-four acceptors' levels were 0.26 eV from measured ones on average, and mostly too deep, and localised holes were up to 0.8 eV too deep; formation energies were 0.5 eV off for Schottky and Frenkel pairs, nearly all in halides, and a like calculation of neutral oxygen vacancies was 0.8 eV off."}, "notes": ["The remaining notes are on the crystal's structure and ground state.", "The gap in r²SCAN is typically 20 to 30% too narrow, by our tests."], "caution": "Some of these results are doubtful; see the notes after them.", "values": {"host_band_gap_eV": 2.56, "stable_charges": [0, -1], "further_charges_may_be_stable": true, "transition_levels": [{"charges": "0/-1", "above_valence_band_eV": 0.17, "below_conduction_band_eV": 2.39}], "formation_energy_with_fermi_level_at_valence_band_top_eV": {"+1": 1.27, "0": 0.89, "-1": 1.06}, "formation_energy_with_fermi_level_in_mid_gap_eV": -0.23, "growth_for_these_energies": {"favours_the_defect": "most", "chemical_potentials_from_elements_at_0_K_eV": {"Li": -2.27, "Zn": -1.96}, "in_equilibrium_with": ["the phases into which the crystal would decompose, in its place", "elemental S", "solid ZnS from the Materials Project", "solid Li₂S from the Materials Project"]}, "unpaired_electrons": {"0": 1, "-1": 0}}, "structure": {"cell": {"a": 3.864, "c": 31.972}, "sites": [["Cd", "1a", 0, 0, 0], ["Cd", "1a", 0, 0, 0.2094], ["Zn", "1a", 0, 0, 0.4092], ["Zn", "1a", 0, 0, 0.6029], ["Zn", "1a", 0, 0, 0.7966], ["Zn", "1b", "1/3", "2/3", 0.1027], ["Zn", "1b", "1/3", "2/3", 0.3123], ["Zn", "1b", "1/3", "2/3", 0.506], ["Zn", "1b", "1/3", "2/3", 0.6998], ["Zn", "1b", "1/3", "2/3", 0.8932], ["S", "1a", 0, 0, 0.0791], ["S", "1a", 0, 0, 0.2885], ["S", "1a", 0, 0, 0.4822], ["S", "1a", 0, 0, 0.676], ["S", "1a", 0, 0, 0.8697], ["S", "1b", "1/3", "2/3", 0.1754], ["S", "1b", "1/3", "2/3", 0.3854], ["S", "1b", "1/3", "2/3", 0.5791], ["S", "1b", "1/3", "2/3", 0.7728], ["S", "1b", "1/3", "2/3", 0.9659]], "relaxed_in": "r²SCAN", "starting_structure": "a calculated one from the Materials Project"}, "ground_state": {"method": "r²SCAN", "program": "our DFT code", "energy_above_hull_meV_per_atom": 23, "magnetic_order": "none"}, "notes_on_the_results": {"notes": ["Charges from +1 to −1 were calculated, in a supercell of 180 atoms whose images lie 11.6 Å apart. There, at one mean-value k-point, away from Γ, VASP relaxed ten defect structures with PBEsol, and then, with r²SCAN, the best at each charge that the defect held. A relaxation stops, often at its first step in the second functional, once it is predicted to gain under 4 meV more in the first or 8 meV in the second, and that gain is counted. One that runs out of steps may have up to 50 meV left. The size correction (after Kumagai and Oba) uses a static permittivity of 8.5 to 8.8 by axis. Of three sites it is on the one that is lowest at a charge of −1, by 0.03 and 0.08 eV in PBEsol. Its other charges were started only there, and on another site its levels may differ. Of the eight sites that Zn has, only three were calculated.", "Aligned by the mean electrostatic potential, HSE06's valence-band top lies 0.41 eV below r²SCAN's, and its conduction-band bottom 0.21 eV above r²SCAN's, whose gap is 1.95 eV with the supercell's settings. Unless it is said below, a deep level stays put while those edges move, so its depth changes by that edge's shift.", "At the level (0/−1) the hole is localised on and around one S (one with 3 Cd and 1 Li neighbours), though it is at the point of spreading. Its energy is taken from the orbital that it empties, in the distorted cell with that orbital filled, since r²SCAN would spread it out, and moves with the valence-band top from r²SCAN to HSE06. In our tests holes that spread this far over their neighbours came out 0.2 to 0.3 eV too deep in a cell of the usual size. So this acceptor may really be shallow. It isn't known whether the defect can turn positive, since no starting structure put a second hole into the first one's distortion.", "At a charge of −1, it has 4 S at 2.40 Å, where Zn had 4 S at 2.32 to 2.36 Å. At a charge of 0 the defect has the localised hole. 23% of its orbital is on one S, with 33% in all on four more S nearby. The first S's bond to Li, of 2.38 Å, lengthens by 0.15 Å, and its 3 bonds to Cd, of 2.44 Å, lengthen by between 0.07 and 0.17 Å.", "These energies put the crystal 23 meV per atom above its competing phases of other formulas, which is within the functional's error, so it is taken as level with them, which narrows the chemical potentials' range or fixes them.", "The following capture's numbers are only for information, and aren't settled, since the carrier is loosely trapped, and in GaN such a one's emission came out 0.8 eV too low. At a charge of 0 the defect can capture an electron from the conduction-band bottom, which frees 2.39 eV. The atoms then move, by 2.5 amu^½ Å in mass-weighted distance, and give 0.31 eV to phonons, so the emission peaks at 2.08 eV. Of that relaxation, 0.03 eV is the correction for the cell's size, mostly for the ions' polarisation beyond it. The motion and its forces are only those within the cell. By the forces that set off that motion, the phonons' mean energy is 32 meV, and so the Huang–Rhys factor is 9.8. That makes the band 0.23 eV wide at half its height in the cold, and 0.32 eV at 300 K. The two states' parabolas cross 3.5 eV up, which is the classical barrier to capture without light. Any error in HSE06's gap passes into these energies.", "With the Fermi level less than 1.51 eV below the conduction-band bottom its energy is below zero, so it would form until it had pushed the Fermi level back.", "At a charge of +1, where it isn't stable, the last carriers may be the band's own, which only so small a cell holds near the defect. Only the nearest neighbours are listed, so longer bonds may be left out. HSE06 often makes so wide a gap too narrow, by a few tenths of an eV or, in the widest, by over 2 eV, so levels may lie further from one edge or both than is given, and one just inside the true gap may be missed. The edges' error also passes into the formation energies of charged states, and of those with a shallow or localised carrier."]}, "run_times": {"this_property": ["Our DFT code, r²SCAN single point (20 atoms, 36 k-points): 11 s on 4 vCPUs (Intel Xeon 6975P-C).", "Our DFT code, HSE06 single point (20 atoms, 36 k-points): 73 s on 16 vCPUs (AMD EPYC).", "Our DFT code, r²SCAN single point with band energies (20 atoms, 64 k-points, bands at 4 k-points): 19 s on 4 vCPUs (AMD EPYC).", "Our DFT code, r²SCAN DFPT Γ-point phonons, permittivity and Born charges with their ground state (20 atoms, 49 k-points, further k-points of its own for the field's response): 2.2 min on 16 vCPUs (AMD EPYC).", "pydefect, finite-size charge corrections, 15 runs: 3 to 6 s each on 4 vCPUs, summing to 62 s.", "Its runs, timed or not, include those on the perfect crystal, and any on an element, but not those behind its hull of competing phases."]}}